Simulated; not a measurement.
{"material": "amorphous Ca₀.₆Si₀.₄O₁.₂N₀.₁₃ on 4H-SiC", "family": "amorphous insulators on GaN and silicon carbide", "design": {"channel": "4H-SiC", "host": "Ca", "guest": "Si", "share": 0.4, "nitrogen": 0.1}, "what": "one periodic stack of amorphous Ca₀.₆Si₀.₄O₁.₂N₀.₁₃ and 4H-SiC(0001), with two interfaces", "formula": "Ca28C120H24N8O66Si139", "method": "Quenched from the melt with the learned potential PET-MAD, and partly relaxed in r²SCAN with the channel's inner planes held. The barriers use this stack's line-up, HSE06 edges for the channel, and dielectric-dependent PBE0 edges for the vibrating glass. The channel is two mirrored halves, whose backs are capped with hydrogen and face each other across a gap.", "check_against_measurements": {"summary": "Barriers for holes were compared with 18 photoemission values from three groups, mostly of simple oxides on GaN. A change of insulator within one group's values was 0.63 eV off, against 1.03 eV for predicting no change, but among the metal oxides alone it was hardly better than predicting no change. Barriers for electrons failed the same check (1.6 eV off, no better than no change), and oxynitrides, the interface's own dipole and the other properties are unchecked.", "properties": {"barrier for holes": {"bar": "missed, with an error in a change of 0.63 eV, where 0.5 was allowed and predicting no change gives 1.03", "least_change_taken_as_resolved": "0.65 eV"}}, "failed": {"barrier for electrons": "an error in a change of 1.63 eV, against a bar of 0.50 and 1.60 for predicting no change"}}, "known_limit": "Against 12 measured cases on GaN and SiC, ten of this method's conduction edges were within about 0.8 eV, as often high as low. MgO's was about 3 eV too low, and that of an oxide of Al and Ti 1.5 eV too high. So a change in the barrier for electrons between insulators was no better than predicting none.", "caveats": ["By our own rule, a cell is partly crystallised if its cations' strongest Bragg peak is over half a perfect crystal's. Glassy ones have 0.15 to 0.4 of it, and some lie between.", "The hybrid's gaps of these glasses can miss those of real films by about 2 eV either way. Silica's is 9.9 eV against a measured 8.9 (Afanas'ev and Stesmans, 2000), and MgO's barriers on GaN are 2.3 eV for holes and 0.1 for electrons, against a measured 1.2 and 2.8 (Supardan and colleagues, 2019)."], "quench_ps": 13.8, "partly_crystallised": false, "strongest_bragg_peak_of_the_cations": 0.368, "barriers_ev": {"electrons": -0.122, "holes": 2.987}, "r2scan_gap_at_one_k_point_ev": 1.456, "largest_force_left_ev_angstrom": 0.089, "structure_from_learned_potential": {"lattice_angstrom": [[9.228, 5.328, 0.0], [-9.228, 5.328, 0.0], [0.0, 0.0, 48.74]], "sites_fractional": [["Si", 0.9971, 0.5003, 0.5602], ["Si", 0.1644, 0.8333, 0.5647], ["Si", 0.0003, 0.0024, 0.5641], ["Si", 0.1653, 0.3355, 0.5632], ["Si", 0.3319, 0.6654, 0.5625], ["Si", 0.3382, 0.1681, 0.5608], ["Si", 0.4957, 0.4999, 0.5629], ["Si", 0.6654, 0.8363, 0.5626], ["Si", 0.4989, 0.9986, 0.5595], ["Si", 0.6647, 0.3324, 0.561], ["Si", 0.8289, 0.6654, 0.5637], ["Si", 0.833, 0.1677, 0.5594], ["C", 0.165, 0.6679, 0.5501], ["C", 0.3307, 0.9978, 0.549], ["C", 0.1685, 0.1678, 0.5507], ["C", 0.3308, 0.4994, 0.5492], ["C", 0.4983, 0.8325, 0.5488], ["C", 0.5012, 0.3356, 0.5489], ["C", 0.6642, 0.6675, 0.5501], ["C", 0.8347, 0.0014, 0.5494], ["C", 0.6652, 0.1668, 0.5478], ["C", 0.8297, 0.5, 0.549], ["C", 0.9979, 0.8335, 0.5509], ["C", 0.0001, 0.3347, 0.5483], ["Si", 0.1664, 0.6672, 0.5109], ["Si", 0.3319, 0.9989, 0.5104], ["Si", 0.1668, 0.1667, 0.5111], ["Si", 0.3329, 0.4998, 0.5108], ["Si", 0.4997, 0.8327, 0.5103], ["Si", 0.5004, 0.3341, 0.5103], ["Si", 0.6663, 0.6669, 0.5112], ["Si", 0.8338, 0.9997, 0.5106], ["Si", 0.6664, 0.1669, 0.5096], ["Si", 0.8323, 0.5002, 0.5103], ["Si", 0.9995, 0.8334, 0.5116], ["Si", 0.0007, 0.3339, 0.51], ["C", 0.1667, 0.5, 0.4978], ["C", 0.3333, 0.8333, 0.4978], ["C", 0.1667, 1.0, 0.4978], ["C", 0.3333, 0.3333, 0.4978], ["C", 0.5, 0.6667, 0.4978], ["C", 0.5, 0.1667, 0.4978], ["C", 0.6667, 0.5, 0.4978], ["C", 0.8333, 0.8333, 0.4978], ["C", 0.6667, 1.0, 0.4978], ["C", 0.8333, 0.3333, 0.4978], ["C", 0.0, 0.6667, 0.4978], ["C", 0.0, 0.1667, 0.4978], ["Si", 0.1667, 0.5, 0.4589], ["Si", 0.3333, 0.8333, 0.4589], ["Si", 0.1667, 1.0, 0.4589], ["Si", 0.3333, 0.3333, 0.4589], ["Si", 0.5, 0.6667, 0.4589], ["Si", 0.5, 0.1667, 0.4589], ["Si", 0.6667, 0.5, 0.4589], ["Si", 0.8333, 0.8333, 0.4589], ["Si", 0.6667, 1.0, 0.4589], ["Si", 0.8333, 0.3333, 0.4589], ["Si", 0.0, 0.6667, 0.4589], ["Si", 0.0, 0.1667, 0.4589], ["C", 0.1667, 0.6667, 0.446], ["C", 0.3333, 0.0, 0.446], ["C", 0.1667, 0.1667, 0.446], ["C", 0.3333, 0.5, 0.446], ["C", 0.5, 0.8333, 0.446], ["C", 0.5, 0.3333, 0.446], ["C", 0.6667, 0.6667, 0.446], ["C", 0.8333, 0.0, 0.446], ["C", 0.6667, 0.1667, 0.446], ["C", 0.8333, 0.5, 0.446], ["C", 0.0, 0.8333, 0.446], ["C", 0.0, 0.3333, 0.446], ["Si", 0.1667, 0.6667, 0.4073], ["Si", 0.3333, 0.0, 0.4073], ["Si", 0.1667, 0.1667, 0.4073], ["Si", 0.3333, 0.5, 0.4073], ["Si", 0.5, 0.8333, 0.4073], ["Si", 0.5, 0.3333, 0.4073], ["Si", 0.6667, 0.6667, 0.4073], ["Si", 0.8333, 0.0, 0.4073], ["Si", 0.6667, 0.1667, 0.4073], ["Si", 0.8333, 0.5, 0.4073], ["Si", 0.0, 0.8333, 0.4073], ["Si", 0.0, 0.3333, 0.4073], ["C", 1.0, 0.5, 0.3945], ["C", 0.1667, 0.8333, 0.3945], ["C", 0.0, 0.0, 0.3945], ["C", 0.1667, 0.3333, 0.3945], ["C", 0.3333, 0.6667, 0.3945], ["C", 0.3333, 0.1667, 0.3945], ["C", 0.5, 0.5, 0.3945], ["C", 0.6667, 0.8333, 0.3945], ["C", 0.5, 1.0, 0.3945], ["C", 0.6667, 0.3333, 0.3945], ["C", 0.8333, 0.6667, 0.3945], ["C", 0.8333, 0.1667, 0.3945], ["Si", 1.0, 0.5, 0.3556], ["Si", 0.1667, 0.8333, 0.3556], ["Si", 0.0, 0.0, 0.3556], ["Si", 0.1667, 0.3333, 0.3556], ["Si", 0.3333, 0.6667, 0.3556], ["Si", 0.3333, 0.1667, 0.3556], ["Si", 0.5, 0.5, 0.3556], ["Si", 0.6667, 0.8333, 0.3556], ["Si", 0.5, 1.0, 0.3556], ["Si", 0.6667, 0.3333, 0.3556], ["Si", 0.8333, 0.6667, 0.3556], ["Si", 0.8333, 0.1667, 0.3556], ["C", 0.1667, 0.6667, 0.3427], ["C", 0.3333, 0.0, 0.3427], ["C", 0.1667, 0.1667, 0.3427], ["C", 0.3333, 0.5, 0.3427], ["C", 0.5, 0.8333, 0.3427], ["C", 0.5, 0.3333, 0.3427], ["C", 0.6667, 0.6667, 0.3427], ["C", 0.8333, 0.0, 0.3427], ["C", 0.6667, 0.1667, 0.3427], ["C", 0.8333, 0.5, 0.3427], ["C", 0.0, 0.8333, 0.3427], ["C", 0.0, 0.3333, 0.3427], ["H", 0.1667, 0.6667, 0.3207], ["H", 0.3333, 0.0, 0.3207], ["H", 0.1667, 0.1667, 0.3207], ["H", 0.3333, 0.5, 0.3207], ["H", 0.5, 0.8333, 0.3207], ["H", 0.5, 0.3333, 0.3207], ["H", 0.6667, 0.6667, 0.3207], ["H", 0.8333, 0.0, 0.3207], ["H", 0.6667, 0.1667, 0.3207], ["H", 0.8333, 0.5, 0.3207], ["H", 0.0, 0.8333, 0.3207], ["H", 0.0, 0.3333, 0.3207], ["Si", 0.0061, 0.5033, 0.9996], ["Si", 0.1603, 0.8315, 0.9981], ["Si", 0.9988, 0.002, 0.9998], ["Si", 0.1692, 0.3364, 0.9985], ["Si", 0.3379, 0.6749, 0.9996], ["Si", 0.333, 0.1663, 0.9992], ["Si", 0.4991, 0.5045, 0.9977], ["Si", 0.6709, 0.8421, 0.9981], ["Si", 0.5024, 0.0035, 0.0016], ["Si", 0.6671, 0.3335, 0.0013], ["Si", 0.8305, 0.6633, 0.999], ["Si", 0.8359, 0.1718, 0.001], ["C", 0.1687, 0.6706, 0.0126], ["C", 0.3317, 0.9991, 0.0119], ["C", 0.1678, 0.1689, 0.0123], ["C", 0.3339, 0.5038, 0.0119], ["C", 0.5038, 0.8376, 0.0132], ["C", 0.4991, 0.3362, 0.0122], ["C", 0.6663, 0.6705, 0.0112], ["C", 0.835, 0.0043, 0.0131], ["C", 0.668, 0.1685, 0.0142], ["C", 0.8362, 0.5007, 0.0128], ["C", 0.9968, 0.833, 0.0123], ["C", 0.0032, 0.3359, 0.0125], ["Si", 0.167, 0.6676, 0.0513], ["Si", 0.3326, 0.9994, 0.0512], ["Si", 0.167, 0.1673, 0.0512], ["Si", 0.3335, 0.5005, 0.051], ["Si", 0.5008, 0.8337, 0.0516], ["Si", 0.4994, 0.3342, 0.0512], ["Si", 0.6664, 0.6676, 0.0507], ["Si", 0.8334, 0.0003, 0.0516], ["Si", 0.6669, 0.1668, 0.0523], ["Si", 0.8343, 0.5005, 0.0515], ["Si", 0.9993, 0.833, 0.0511], ["Si", 0.0008, 0.3338, 0.0515], ["C", 0.1667, 0.5, 0.0645], ["C", 0.3333, 0.8333, 0.0645], ["C", 0.1667, 1.0, 0.0645], ["C", 0.3333, 0.3333, 0.0645], ["C", 0.5, 0.6667, 0.0645], ["C", 0.5, 0.1667, 0.0645], ["C", 0.6667, 0.5, 0.0645], ["C", 0.8333, 0.8333, 0.0645], ["C", 0.6667, 1.0, 0.0645], ["C", 0.8333, 0.3333, 0.0645], ["C", 0.0, 0.6667, 0.0645], ["C", 0.0, 0.1667, 0.0645], ["Si", 0.1667, 0.5, 0.1033], ["Si", 0.3333, 0.8333, 0.1033], ["Si", 0.1667, 1.0, 0.1033], ["Si", 0.3333, 0.3333, 0.1033], ["Si", 0.5, 0.6667, 0.1033], ["Si", 0.5, 0.1667, 0.1033], ["Si", 0.6667, 0.5, 0.1033], ["Si", 0.8333, 0.8333, 0.1033], ["Si", 0.6667, 1.0, 0.1033], ["Si", 0.8333, 0.3333, 0.1033], ["Si", 0.0, 0.6667, 0.1033], ["Si", 0.0, 0.1667, 0.1033], ["C", 0.1667, 0.6667, 0.1163], ["C", 0.3333, 0.0, 0.1163], ["C", 0.1667, 0.1667, 0.1163], ["C", 0.3333, 0.5, 0.1163], ["C", 0.5, 0.8333, 0.1163], ["C", 0.5, 0.3333, 0.1163], ["C", 0.6667, 0.6667, 0.1163], ["C", 0.8333, 0.0, 0.1163], ["C", 0.6667, 0.1667, 0.1163], ["C", 0.8333, 0.5, 0.1163], ["C", 0.0, 0.8333, 0.1163], ["C", 0.0, 0.3333, 0.1163], ["Si", 0.1667, 0.6667, 0.155], ["Si", 0.3333, 0.0, 0.155], ["Si", 0.1667, 0.1667, 0.155], ["Si", 0.3333, 0.5, 0.155], ["Si", 0.5, 0.8333, 0.155], ["Si", 0.5, 0.3333, 0.155], ["Si", 0.6667, 0.6667, 0.155], ["Si", 0.8333, 0.0, 0.155], ["Si", 0.6667, 0.1667, 0.155], ["Si", 0.8333, 0.5, 0.155], ["Si", 0.0, 0.8333, 0.155], ["Si", 0.0, 0.3333, 0.155], ["C", 1.0, 0.5, 0.1678], ["C", 0.1667, 0.8333, 0.1678], ["C", 0.0, 0.0, 0.1678], ["C", 0.1667, 0.3333, 0.1678], ["C", 0.3333, 0.6667, 0.1678], ["C", 0.3333, 0.1667, 0.1678], ["C", 0.5, 0.5, 0.1678], ["C", 0.6667, 0.8333, 0.1678], ["C", 0.5, 1.0, 0.1678], ["C", 0.6667, 0.3333, 0.1678], ["C", 0.8333, 0.6667, 0.1678], ["C", 0.8333, 0.1667, 0.1678], ["Si", 1.0, 0.5, 0.2066], ["Si", 0.1667, 0.8333, 0.2066], ["Si", 0.0, 0.0, 0.2066], ["Si", 0.1667, 0.3333, 0.2066], ["Si", 0.3333, 0.6667, 0.2066], ["Si", 0.3333, 0.1667, 0.2066], ["Si", 0.5, 0.5, 0.2066], ["Si", 0.6667, 0.8333, 0.2066], ["Si", 0.5, 1.0, 0.2066], ["Si", 0.6667, 0.3333, 0.2066], ["Si", 0.8333, 0.6667, 0.2066], ["Si", 0.8333, 0.1667, 0.2066], ["C", 0.1667, 0.6667, 0.2196], ["C", 0.3333, 0.0, 0.2196], ["C", 0.1667, 0.1667, 0.2196], ["C", 0.3333, 0.5, 0.2196], ["C", 0.5, 0.8333, 0.2196], ["C", 0.5, 0.3333, 0.2196], ["C", 0.6667, 0.6667, 0.2196], ["C", 0.8333, 0.0, 0.2196], ["C", 0.6667, 0.1667, 0.2196], ["C", 0.8333, 0.5, 0.2196], ["C", 0.0, 0.8333, 0.2196], ["C", 0.0, 0.3333, 0.2196], ["H", 0.1667, 0.6667, 0.2415], ["H", 0.3333, 0.0, 0.2415], ["H", 0.1667, 0.1667, 0.2415], ["H", 0.3333, 0.5, 0.2415], ["H", 0.5, 0.8333, 0.2415], ["H", 0.5, 0.3333, 0.2415], ["H", 0.6667, 0.6667, 0.2415], ["H", 0.8333, 0.0, 0.2415], ["H", 0.6667, 0.1667, 0.2415], ["H", 0.8333, 0.5, 0.2415], ["H", 0.0, 0.8333, 0.2415], ["H", 0.0, 0.3333, 0.2415], ["O", 0.6576, 0.0499, 0.9219], ["O", 0.1791, 0.2102, 0.6513], ["O", 0.7518, 0.0052, 0.7216], ["Si", 0.2283, 0.7406, 0.7444], ["Ca", 0.1971, 0.5241, 0.9401], ["Si", 0.0827, 0.9034, 0.8754], ["O", 0.5404, 0.3665, 0.8292], ["O", 0.0526, 0.6241, 0.7485], ["Ca", 0.465, 0.3434, 0.7157], ["O", 0.9682, 0.4829, 0.594], ["N", 0.9538, 0.8347, 0.7966], ["O", 0.7018, 0.1584, 0.8707], ["Ca", 0.7803, 0.2856, 0.6771], ["Ca", 0.6878, 0.3115, 0.8026], ["N", 0.156, 0.9702, 0.9076], ["O", 0.3487, 0.6924, 0.9662], ["O", 0.5058, 0.0136, 0.5938], ["Ca", 0.1424, 0.8063, 0.8181], ["Si", 0.9747, 0.5272, 0.7766], ["O", 0.3313, 0.1603, 0.9655], ["O", 0.2577, 0.7805, 0.7124], ["Si", 0.7898, 0.0245, 0.689], ["O", 0.6768, 0.3129, 0.9108], ["N", 0.6782, 0.8732, 0.963], ["Ca", 0.8191, 0.8274, 0.6225], ["O", 0.8873, 0.3349, 0.6373], ["O", 0.3822, 0.1688, 0.7461], ["Ca", 0.9425, 0.8261, 0.9391], ["Ca", 0.8217, 0.0612, 0.8482], ["Ca", 0.8293, 0.1207, 0.7644], ["O", 0.4832, 0.4845, 0.5959], ["O", 0.0003, 0.0123, 0.5978], ["O", 0.0765, 0.0211, 0.6939], ["Si", 0.6339, 0.1522, 0.8999], ["O", 0.1702, 0.3381, 0.9647], ["O", 0.8188, 0.1687, 0.9668], ["Ca", 0.4902, 0.8337, 0.6235], ["Ca", 0.9863, 0.1874, 0.6279], ["Ca", 0.5062, 0.33, 0.9427], ["N", 0.6649, 0.3099, 0.5986], ["O", 0.2227, 0.0687, 0.7937], ["O", 0.2458, 0.3302, 0.6997], ["Ca", 0.5917, 0.7866, 0.7412], ["Si", 0.9543, 0.861, 0.6798], ["Ca", 0.2796, 0.246, 0.8296], ["O", 0.4173, 0.8601, 0.8217], ["O", 0.1461, 0.8252, 0.9648], ["O", 0.3726, 0.1686, 0.5946], ["O", 0.3555, 0.7074, 0.91], ["Si", 0.7429, 0.76, 0.8762], ["N", 0.7912, 0.8696, 0.6748], ["O", 0.7622, 0.7238, 0.7538], ["O", 0.8876, 0.3537, 0.7732], ["Si", 0.5427, 0.9805, 0.8015], ["Si", 0.8348, 0.3315, 0.607], ["O", 0.8363, 0.5543, 0.7848], ["O", 0.568, 0.6686, 0.6439], ["Ca", 0.3385, 0.6399, 0.799], ["O", 0.6235, 0.5711, 0.6887], ["O", 0.6652, 0.3238, 0.9682], ["O", 0.2787, 0.6881, 0.654], ["O", 0.8055, 0.5214, 0.6585], ["Si", 0.1152, 0.1924, 0.6831], ["Si", 0.3361, 0.0598, 0.7709], ["O", 0.5237, 0.0139, 0.9671], ["Ca", 0.2594, 0.5715, 0.6969], ["Si", 0.0356, 0.0168, 0.794], ["Si", 0.6764, 0.0241, 0.9549], ["Ca", 0.1957, 0.0351, 0.6265], ["O", 0.2491, 0.8856, 0.762], ["O", 0.0026, 0.062, 0.7643], ["O", 0.2349, 0.0596, 0.8602], ["O", 0.3826, 0.2669, 0.899], ["O", 0.3362, 0.6667, 0.5954], ["O", 0.1029, 0.595, 0.7994], ["Ca", 0.329, 0.8719, 0.9384], ["Si", 0.6179, 0.7118, 0.6759], ["O", 0.1541, 0.336, 0.5963], ["Si", 0.7997, 0.6923, 0.7845], ["O", 0.8224, 0.6442, 0.9656], ["O", 0.167, 0.8381, 0.598], ["O", 0.8183, 0.6526, 0.5972], ["Ca", 0.8372, 0.4708, 0.9436], ["O", 0.4783, 0.0881, 0.7893], ["O", 0.0132, 0.8523, 0.6492], ["O", 0.3249, 0.6673, 0.7525], ["O", 0.9231, 0.8907, 0.8706], ["O", 0.3948, 0.5013, 0.826], ["O", 0.4946, 0.5064, 0.9639], ["O", 0.6662, 0.8579, 0.8713], ["O", 0.0928, 0.7734, 0.8621], ["Ca", 0.3209, 0.4975, 0.6245], ["O", 0.8333, 0.1888, 0.5932], ["O", 0.7085, 0.4055, 0.7066], ["O", 0.0191, 0.502, 0.966], ["O", 0.6996, 0.1039, 0.813], ["O", 0.6394, 0.6185, 0.7993], ["Ca", 0.6161, 0.4104, 0.8756], ["O", 0.6671, 0.8533, 0.5955], ["Si", 0.5047, 0.1509, 0.6091], ["Ca", 0.1615, 0.1606, 0.9411], ["Ca", 0.6406, 0.4927, 0.6263], ["Si", 0.3122, 0.0967, 0.892], ["O", 0.7371, 0.699, 0.9073], ["Ca", 0.5414, 0.6923, 0.9348], ["Si", 0.7791, 0.5598, 0.6902], ["O", 0.5029, 0.7295, 0.6948], ["O", 0.4608, 0.1096, 0.6404], ["Si", 0.5634, 0.5355, 0.8282], ["O", 0.5795, 0.9085, 0.776], ["O", 0.0314, 0.1153, 0.8191], ["O", 0.9959, 0.0048, 0.9664], ["Ca", 0.416, 0.9009, 0.6807], ["Ca", 0.4448, 0.8333, 0.8724], ["N", 0.6717, 0.6182, 0.8547], ["Ca", 0.0573, 0.6608, 0.6334], ["Ca", 0.995, 0.8645, 0.74], ["O", 0.6582, 0.0328, 0.6721], ["N", 0.9487, 0.1797, 0.6806], ["O", 0.4464, 0.0563, 0.8951], ["N", 0.9182, 0.7208, 0.6998]]}, "structure_after_r2scan": {"lattice_angstrom": [[9.228, 5.328, 0.0], [-9.228, 5.328, 0.0], [0.0, 0.0, 48.74]], "sites_fractional": [["Si", 0.9965, 0.498, 0.5605], ["Si", 0.1644, 0.8318, 0.5647], ["Si", 0.9997, 0.0006, 0.5642], ["Si", 0.1646, 0.3331, 0.5635], ["Si", 0.3302, 0.6632, 0.5625], ["Si", 0.3376, 0.1664, 0.561], ["Si", 0.4955, 0.4982, 0.563], ["Si", 0.6648, 0.8344, 0.5628], ["Si", 0.4984, 0.9972, 0.5596], ["Si", 0.6646, 0.3304, 0.561], ["Si", 0.8292, 0.6639, 0.5637], ["Si", 0.8324, 0.1656, 0.5597], ["C", 0.1639, 0.6658, 0.5502], ["C", 0.3305, 0.9968, 0.5491], ["C", 0.168, 0.1661, 0.5509], ["C", 0.3304, 0.4977, 0.5494], ["C", 0.4976, 0.831, 0.5492], ["C", 0.5008, 0.3339, 0.5491], ["C", 0.6643, 0.666, 0.5503], ["C", 0.834, 0.9997, 0.5497], ["C", 0.6651, 0.1651, 0.5481], ["C", 0.8299, 0.4985, 0.5493], ["C", 0.9978, 0.8323, 0.5511], ["C", 0.9996, 0.3329, 0.5486], ["Si", 0.1661, 0.6667, 0.511], ["Si", 0.3318, 0.9986, 0.5104], ["Si", 0.1669, 0.1664, 0.5112], ["Si", 0.3327, 0.4995, 0.5109], ["Si", 0.4995, 0.8324, 0.5105], ["Si", 0.5005, 0.3339, 0.5104], ["Si", 0.6662, 0.6667, 0.5112], ["Si", 0.8337, 0.9995, 0.5107], ["Si", 0.6663, 0.1666, 0.5097], ["Si", 0.8322, 0.4999, 0.5104], ["Si", 0.9995, 0.8332, 0.5116], ["Si", 0.0008, 0.3336, 0.5102], ["C", 0.1667, 0.5, 0.4978], ["C", 0.3333, 0.8333, 0.4978], ["C", 0.1667, 1.0, 0.4978], ["C", 0.3333, 0.3333, 0.4978], ["C", 0.5, 0.6667, 0.4978], ["C", 0.5, 0.1667, 0.4978], ["C", 0.6667, 0.5, 0.4978], ["C", 0.8333, 0.8333, 0.4978], ["C", 0.6667, 1.0, 0.4978], ["C", 0.8333, 0.3333, 0.4978], ["C", 0.0, 0.6667, 0.4978], ["C", 0.0, 0.1667, 0.4978], ["Si", 0.1667, 0.5, 0.4589], ["Si", 0.3333, 0.8333, 0.4589], ["Si", 0.1667, 1.0, 0.4589], ["Si", 0.3333, 0.3333, 0.4589], ["Si", 0.5, 0.6667, 0.4589], ["Si", 0.5, 0.1667, 0.4589], ["Si", 0.6667, 0.5, 0.4589], ["Si", 0.8333, 0.8333, 0.4589], ["Si", 0.6667, 1.0, 0.4589], ["Si", 0.8333, 0.3333, 0.4589], ["Si", 0.0, 0.6667, 0.4589], ["Si", 0.0, 0.1667, 0.4589], ["C", 0.1667, 0.6667, 0.446], ["C", 0.3333, 0.0, 0.446], ["C", 0.1667, 0.1667, 0.446], ["C", 0.3333, 0.5, 0.446], ["C", 0.5, 0.8333, 0.446], ["C", 0.5, 0.3333, 0.446], ["C", 0.6667, 0.6667, 0.446], ["C", 0.8333, 0.0, 0.446], ["C", 0.6667, 0.1667, 0.446], ["C", 0.8333, 0.5, 0.446], ["C", 0.0, 0.8333, 0.446], ["C", 0.0, 0.3333, 0.446], ["Si", 0.1667, 0.6667, 0.4073], ["Si", 0.3333, 0.0, 0.4073], ["Si", 0.1667, 0.1667, 0.4073], ["Si", 0.3333, 0.5, 0.4073], ["Si", 0.5, 0.8333, 0.4073], ["Si", 0.5, 0.3333, 0.4073], ["Si", 0.6667, 0.6667, 0.4073], ["Si", 0.8333, 0.0, 0.4073], ["Si", 0.6667, 0.1667, 0.4073], ["Si", 0.8333, 0.5, 0.4073], ["Si", 0.0, 0.8333, 0.4073], ["Si", 0.0, 0.3333, 0.4073], ["C", 1.0, 0.5, 0.3945], ["C", 0.1667, 0.8333, 0.3945], ["C", 0.0, 0.0, 0.3945], ["C", 0.1667, 0.3333, 0.3945], ["C", 0.3333, 0.6667, 0.3945], ["C", 0.3333, 0.1667, 0.3945], ["C", 0.5, 0.5, 0.3945], ["C", 0.6667, 0.8333, 0.3945], ["C", 0.5, 1.0, 0.3945], ["C", 0.6667, 0.3333, 0.3945], ["C", 0.8333, 0.6667, 0.3945], ["C", 0.8333, 0.1667, 0.3945], ["Si", 1.0, 0.5, 0.3556], ["Si", 0.1667, 0.8333, 0.3556], ["Si", 0.0, 0.0, 0.3556], ["Si", 0.1667, 0.3333, 0.3556], ["Si", 0.3333, 0.6667, 0.3556], ["Si", 0.3333, 0.1667, 0.3556], ["Si", 0.5, 0.5, 0.3556], ["Si", 0.6667, 0.8333, 0.3556], ["Si", 0.5, 1.0, 0.3556], ["Si", 0.6667, 0.3333, 0.3556], ["Si", 0.8333, 0.6667, 0.3556], ["Si", 0.8333, 0.1667, 0.3556], ["C", 0.1667, 0.6667, 0.3427], ["C", 0.3333, 0.0, 0.3427], ["C", 0.1667, 0.1667, 0.3427], ["C", 0.3333, 0.5, 0.3427], ["C", 0.5, 0.8333, 0.3427], ["C", 0.5, 0.3333, 0.3427], ["C", 0.6667, 0.6667, 0.3427], ["C", 0.8333, 0.0, 0.3427], ["C", 0.6667, 0.1667, 0.3427], ["C", 0.8333, 0.5, 0.3427], ["C", 0.0, 0.8333, 0.3427], ["C", 0.0, 0.3333, 0.3427], ["H", 0.1667, 0.6667, 0.3207], ["H", 0.3333, 0.0, 0.3207], ["H", 0.1667, 0.1667, 0.3207], ["H", 0.3333, 0.5, 0.3207], ["H", 0.5, 0.8333, 0.3207], ["H", 0.5, 0.3333, 0.3207], ["H", 0.6667, 0.6667, 0.3207], ["H", 0.8333, 0.0, 0.3207], ["H", 0.6667, 0.1667, 0.3207], ["H", 0.8333, 0.5, 0.3207], ["H", 0.0, 0.8333, 0.3207], ["H", 0.0, 0.3333, 0.3207], ["Si", 0.0051, 0.5017, 0.9998], ["Si", 0.1613, 0.8303, 0.9989], ["Si", 0.9989, 0.0007, 0.0001], ["Si", 0.1685, 0.3343, 0.9991], ["Si", 0.337, 0.6725, 0.0002], ["Si", 0.3331, 0.1647, 0.9998], ["Si", 0.4989, 0.5025, 0.9984], ["Si", 0.6701, 0.8397, 0.9987], ["Si", 0.5025, 0.0022, 0.002], ["Si", 0.668, 0.3325, 0.0015], ["Si", 0.8304, 0.662, 0.9995], ["Si", 0.8353, 0.1698, 0.0013], ["C", 0.1682, 0.6686, 0.0128], ["C", 0.3322, 0.998, 0.0122], ["C", 0.1678, 0.1674, 0.0125], ["C", 0.3337, 0.5021, 0.0122], ["C", 0.503, 0.836, 0.0134], ["C", 0.4997, 0.3348, 0.0123], ["C", 0.6662, 0.6687, 0.0115], ["C", 0.8351, 0.003, 0.0133], ["C", 0.668, 0.1674, 0.0143], ["C", 0.8362, 0.4997, 0.013], ["C", 0.997, 0.832, 0.0125], ["C", 0.0025, 0.3344, 0.0126], ["Si", 0.1667, 0.667, 0.0514], ["Si", 0.3327, 0.9991, 0.0514], ["Si", 0.1669, 0.167, 0.0513], ["Si", 0.3334, 0.5002, 0.0511], ["Si", 0.5006, 0.8335, 0.0518], ["Si", 0.4995, 0.3339, 0.0513], ["Si", 0.6664, 0.6673, 0.0509], ["Si", 0.8334, 0.0001, 0.0517], ["Si", 0.6669, 0.1666, 0.0523], ["Si", 0.8343, 0.5002, 0.0516], ["Si", 0.9992, 0.8327, 0.0512], ["Si", 0.0006, 0.3334, 0.0515], ["C", 0.1667, 0.5, 0.0645], ["C", 0.3333, 0.8333, 0.0645], ["C", 0.1667, 1.0, 0.0645], ["C", 0.3333, 0.3333, 0.0645], ["C", 0.5, 0.6667, 0.0645], ["C", 0.5, 0.1667, 0.0645], ["C", 0.6667, 0.5, 0.0645], ["C", 0.8333, 0.8333, 0.0645], ["C", 0.6667, 1.0, 0.0645], ["C", 0.8333, 0.3333, 0.0645], ["C", 0.0, 0.6667, 0.0645], ["C", 0.0, 0.1667, 0.0645], ["Si", 0.1667, 0.5, 0.1033], ["Si", 0.3333, 0.8333, 0.1033], ["Si", 0.1667, 1.0, 0.1033], ["Si", 0.3333, 0.3333, 0.1033], ["Si", 0.5, 0.6667, 0.1033], ["Si", 0.5, 0.1667, 0.1033], ["Si", 0.6667, 0.5, 0.1033], ["Si", 0.8333, 0.8333, 0.1033], ["Si", 0.6667, 1.0, 0.1033], ["Si", 0.8333, 0.3333, 0.1033], ["Si", 0.0, 0.6667, 0.1033], ["Si", 0.0, 0.1667, 0.1033], ["C", 0.1667, 0.6667, 0.1163], ["C", 0.3333, 0.0, 0.1163], ["C", 0.1667, 0.1667, 0.1163], ["C", 0.3333, 0.5, 0.1163], ["C", 0.5, 0.8333, 0.1163], ["C", 0.5, 0.3333, 0.1163], ["C", 0.6667, 0.6667, 0.1163], ["C", 0.8333, 0.0, 0.1163], ["C", 0.6667, 0.1667, 0.1163], ["C", 0.8333, 0.5, 0.1163], ["C", 0.0, 0.8333, 0.1163], ["C", 0.0, 0.3333, 0.1163], ["Si", 0.1667, 0.6667, 0.155], ["Si", 0.3333, 0.0, 0.155], ["Si", 0.1667, 0.1667, 0.155], ["Si", 0.3333, 0.5, 0.155], ["Si", 0.5, 0.8333, 0.155], ["Si", 0.5, 0.3333, 0.155], ["Si", 0.6667, 0.6667, 0.155], ["Si", 0.8333, 0.0, 0.155], ["Si", 0.6667, 0.1667, 0.155], ["Si", 0.8333, 0.5, 0.155], ["Si", 0.0, 0.8333, 0.155], ["Si", 0.0, 0.3333, 0.155], ["C", 1.0, 0.5, 0.1678], ["C", 0.1667, 0.8333, 0.1678], ["C", 0.0, 0.0, 0.1678], ["C", 0.1667, 0.3333, 0.1678], ["C", 0.3333, 0.6667, 0.1678], ["C", 0.3333, 0.1667, 0.1678], ["C", 0.5, 0.5, 0.1678], ["C", 0.6667, 0.8333, 0.1678], ["C", 0.5, 1.0, 0.1678], ["C", 0.6667, 0.3333, 0.1678], ["C", 0.8333, 0.6667, 0.1678], ["C", 0.8333, 0.1667, 0.1678], ["Si", 1.0, 0.5, 0.2066], ["Si", 0.1667, 0.8333, 0.2066], ["Si", 0.0, 0.0, 0.2066], ["Si", 0.1667, 0.3333, 0.2066], ["Si", 0.3333, 0.6667, 0.2066], ["Si", 0.3333, 0.1667, 0.2066], ["Si", 0.5, 0.5, 0.2066], ["Si", 0.6667, 0.8333, 0.2066], ["Si", 0.5, 1.0, 0.2066], ["Si", 0.6667, 0.3333, 0.2066], ["Si", 0.8333, 0.6667, 0.2066], ["Si", 0.8333, 0.1667, 0.2066], ["C", 0.1667, 0.6667, 0.2196], ["C", 0.3333, 0.0, 0.2196], ["C", 0.1667, 0.1667, 0.2196], ["C", 0.3333, 0.5, 0.2196], ["C", 0.5, 0.8333, 0.2196], ["C", 0.5, 0.3333, 0.2196], ["C", 0.6667, 0.6667, 0.2196], ["C", 0.8333, 0.0, 0.2196], ["C", 0.6667, 0.1667, 0.2196], ["C", 0.8333, 0.5, 0.2196], ["C", 0.0, 0.8333, 0.2196], ["C", 0.0, 0.3333, 0.2196], ["H", 0.1667, 0.6667, 0.2415], ["H", 0.3333, 0.0, 0.2415], ["H", 0.1667, 0.1667, 0.2415], ["H", 0.3333, 0.5, 0.2415], ["H", 0.5, 0.8333, 0.2415], ["H", 0.5, 0.3333, 0.2415], ["H", 0.6667, 0.6667, 0.2415], ["H", 0.8333, 0.0, 0.2415], ["H", 0.6667, 0.1667, 0.2415], ["H", 0.8333, 0.5, 0.2415], ["H", 0.0, 0.8333, 0.2415], ["H", 0.0, 0.3333, 0.2415], ["O", 0.6586, 0.0441, 0.9219], ["O", 0.1743, 0.1998, 0.6523], ["O", 0.7611, 0.9862, 0.7245], ["Si", 0.2268, 0.713, 0.7443], ["Ca", 0.1954, 0.5187, 0.9411], ["Si", 0.0894, 0.8913, 0.8768], ["O", 0.547, 0.3492, 0.8307], ["O", 0.0522, 0.5981, 0.7496], ["Ca", 0.4604, 0.3239, 0.7169], ["O", 0.9672, 0.4783, 0.5947], ["N", 0.9583, 0.8081, 0.7984], ["O", 0.7096, 0.1421, 0.8706], ["Ca", 0.7801, 0.279, 0.678], ["Ca", 0.6938, 0.2856, 0.8056], ["N", 0.164, 0.9585, 0.9087], ["O", 0.347, 0.6877, 0.9667], ["O", 0.504, 0.0108, 0.5942], ["Ca", 0.1488, 0.7832, 0.8196], ["Si", 0.9803, 0.5033, 0.778], ["O", 0.3315, 0.158, 0.9661], ["O", 0.2501, 0.7599, 0.7128], ["Si", 0.7919, 0.0166, 0.6915], ["O", 0.683, 0.3075, 0.9097], ["N", 0.6763, 0.8687, 0.9635], ["Ca", 0.8181, 0.8234, 0.6223], ["O", 0.8836, 0.3261, 0.6379], ["O", 0.3789, 0.14, 0.7463], ["Ca", 0.9573, 0.8237, 0.9409], ["Ca", 0.8233, 0.0373, 0.849], ["Ca", 0.8438, 0.102, 0.7661], ["O", 0.4844, 0.4835, 0.596], ["O", 0.9992, 0.0083, 0.5982], ["O", 0.0738, 0.0088, 0.6945], ["Si", 0.6401, 0.1467, 0.8992], ["O", 0.1698, 0.3343, 0.9653], ["O", 0.8179, 0.164, 0.9669], ["Ca", 0.486, 0.8277, 0.6225], ["Ca", 0.9884, 0.1845, 0.6278], ["Ca", 0.5075, 0.3265, 0.9439], ["N", 0.6646, 0.3061, 0.5991], ["O", 0.2295, 0.0405, 0.7948], ["O", 0.2458, 0.3135, 0.7013], ["Ca", 0.6017, 0.7625, 0.7411], ["Si", 0.9511, 0.8507, 0.6797], ["Ca", 0.285, 0.2277, 0.8286], ["O", 0.4167, 0.8419, 0.8234], ["O", 0.1492, 0.8249, 0.9655], ["O", 0.3715, 0.1666, 0.5951], ["O", 0.3573, 0.7, 0.9105], ["Si", 0.7435, 0.7398, 0.8764], ["N", 0.7895, 0.8625, 0.6756], ["O", 0.7773, 0.7067, 0.754], ["O", 0.8954, 0.3293, 0.7762], ["Si", 0.5424, 0.9512, 0.802], ["Si", 0.8336, 0.3265, 0.6075], ["O", 0.8416, 0.5284, 0.7865], ["O", 0.5685, 0.6595, 0.6447], ["Ca", 0.3514, 0.6261, 0.7978], ["O", 0.6211, 0.5667, 0.6913], ["O", 0.6695, 0.3243, 0.9684], ["O", 0.2796, 0.6778, 0.6544], ["O", 0.7944, 0.5085, 0.6595], ["Si", 0.1129, 0.1806, 0.6842], ["Si", 0.3402, 0.0324, 0.7712], ["O", 0.5245, 0.0118, 0.9673], ["Ca", 0.2613, 0.5558, 0.6963], ["Si", 0.0419, 0.9892, 0.7951], ["Si", 0.676, 0.0197, 0.9551], ["Ca", 0.1929, 0.029, 0.626], ["O", 0.255, 0.8571, 0.7633], ["O", 0.0122, 0.0376, 0.7656], ["O", 0.2346, 0.0506, 0.8615], ["O", 0.3794, 0.2575, 0.9008], ["O", 0.3306, 0.6622, 0.5956], ["O", 0.1106, 0.5739, 0.8004], ["Ca", 0.331, 0.8653, 0.9396], ["Si", 0.6175, 0.7052, 0.6764], ["O", 0.1535, 0.3318, 0.5967], ["Si", 0.808, 0.668, 0.7845], ["O", 0.8231, 0.6436, 0.9661], ["O", 0.1676, 0.8358, 0.5982], ["O", 0.8203, 0.6508, 0.5974], ["Ca", 0.837, 0.471, 0.943], ["O", 0.4866, 0.0633, 0.7886], ["O", 0.011, 0.8443, 0.6492], ["O", 0.3214, 0.6359, 0.7508], ["O", 0.9252, 0.8701, 0.8736], ["O", 0.3989, 0.4788, 0.8241], ["O", 0.495, 0.5026, 0.9645], ["O", 0.6711, 0.8428, 0.8748], ["O", 0.1037, 0.7629, 0.8636], ["Ca", 0.3218, 0.4947, 0.6238], ["O", 0.8329, 0.1846, 0.5937], ["O", 0.7055, 0.3972, 0.708], ["O", 0.0168, 0.5008, 0.9661], ["O", 0.7026, 0.072, 0.8126], ["O", 0.6421, 0.589, 0.7973], ["Ca", 0.6118, 0.417, 0.8791], ["O", 0.6653, 0.8481, 0.5959], ["Si", 0.5035, 0.1484, 0.6094], ["Ca", 0.1639, 0.1593, 0.9416], ["Ca", 0.6432, 0.4901, 0.6253], ["Si", 0.3158, 0.0893, 0.8929], ["O", 0.7241, 0.655, 0.9058], ["Ca", 0.5437, 0.6858, 0.9356], ["Si", 0.7735, 0.5501, 0.691], ["O", 0.5029, 0.7244, 0.6953], ["O", 0.4606, 0.1064, 0.6407], ["Si", 0.5682, 0.5162, 0.8269], ["O", 0.565, 0.8572, 0.7788], ["O", 0.0368, 0.088, 0.82], ["O", 0.9978, 0.0024, 0.9667], ["Ca", 0.4134, 0.8857, 0.6819], ["Ca", 0.4516, 0.8271, 0.8741], ["N", 0.6756, 0.6125, 0.8523], ["Ca", 0.0621, 0.659, 0.6318], ["Ca", 0.0057, 0.8508, 0.739], ["O", 0.6569, 0.0293, 0.6775], ["N", 0.9488, 0.1728, 0.6832], ["O", 0.4534, 0.0544, 0.8945], ["N", 0.9163, 0.7108, 0.6998]]}, "definitions": "The barrier for holes is the channel's valence edge less the insulator's, and that for electrons is the insulator's conduction edge less the channel's. By our own rule, the glass's valence edge passes over one filled level for every 20 anions, which in oxides usually puts it 0.2 to 0.7 eV under the highest, and with nitrogen can put it further. Its conduction edge passes over up to as many empty levels that are spread over fewer than ten atoms.", "run_times": ["r²SCAN and HSE06 on the channel's crystal (8 atoms): 8 s on 16 vCPUs (Intel Xeon).", "melt, quench and vibrations of the glass with PET-MAD, 6 runs (117 atoms): 2,469 to 2,604 s each on 4 vCPUs (AMD EPYC).", "r²SCAN relaxation of the glass in the DFT code, 6 runs (117 atoms): 435 to 761 s each on 16 vCPUs (Intel Xeon).", "levels of the glass in the DFT code, once with HSE06 and twice with dielectric-dependent PBE0, 6 runs (117 atoms): 276 to 743 s each on 16 vCPUs (AMD EPYC, Intel Xeon).", "melt and quench of the insulator on the channel with PET-MAD, 10 runs (289 atoms): 979 to 1,492 s each on 16 vCPUs (AMD EPYC, Intel Xeon).", "r²SCAN relaxation of the stack in the DFT code, 10 runs (385 atoms): 269 to 804 s each on 16 vCPUs (AMD EPYC, Intel Xeon)."]}